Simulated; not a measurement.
{"formula": "CaIrO3", "space_group": "P6_322", "property": "band gap", "method": {"name": "HSE06, without phonons or spin–orbit coupling", "program": "dft", "known_error": "In our tests HSE06 left no gap in two magnets that are measured to have one of about 1 eV or more."}, "notes": ["The calculation keeps the crystal's symmetry, so it could miss a gap that needs orbitals or charges to order, or atoms to pair.", "Spin–orbit coupling, which is left out, can open a gap in a partly filled 4d or 5d shell.", "The remaining notes are on the crystal's structure and ground state.", "Without a U, r²SCAN can turn an insulating oxide or halide with moments into a metal.", "r²SCAN can give a metal moments that are too large, or that the real one lacks, and can choose the wrong order."], "caution": "Some of these results are doubtful; see the notes after them.", "values": {"band_gap_eV": 0.0}, "measured": ["Measured on CaIrO3 (post-perovskite, Cmcm): band gap 0.34 eV (resistivity)."], "structure": {"cell": {"a": 5.49, "c": 5.179}, "sites": [["Ca", "2c", "1/3", "2/3", 0.25], ["Ir", "2b", 0, 0, 0.25], ["O", "6g", 0.7167, 0, 0]], "relaxed_in": "r²SCAN", "starting_structure": "a calculated one from the Alexandria database"}, "ground_state": {"method": "r²SCAN", "program": "dft", "energy_above_hull_meV_per_atom": 84, "band_gap_eV": 0.0, "band_gap_with_spin_orbit_eV": 0.0, "magnetic_order": "ferromagnetic", "kind_of_order_is_decided_in_this_method": false}, "notes_on_the_results": {"notes": ["Neither spin has a gap at the Fermi level in HSE06.", "The moments change markedly in HSE06: one on Ir is 0.07 μB, against 0.22 μB in r²SCAN.", "HSE06's run for the gap ends with other moments than the ground state's: the net moment per formula unit goes from 0.49 to 0.17 μB.", "The remaining notes are on the crystal's structure and ground state.", "The crystal lies 84 meV per atom above another structure of this formula, a measured one (COD 9010357) in space group Cmcm.", "The magnetic order is undecided, since the lowest states are too close to rank with confidence.", "The Ir ions lie on a symmetry axis and, by a rough count from the net moment, may have their d level partly filled, and no run started from a Jahn–Teller distortion that alternates from ion to ion. So r²SCAN could have missed a gap that needs such a distortion, or an order of the orbitals or charges.", "The moments vanish in a run with spin–orbit coupling, so the magnetic order that is given may exist only without it."]}, "run_times": {"this_property": ["HSE06 single point with band energies, 2 runs (10 atoms, 150 k-points, bands at 6 k-points, spin-polarised): 2.4 to 3.9 min each on 16 vCPUs (AMD EPYC).", "PBEsol+U single point, 6 runs (10 atoms, 3×3×3 k-mesh, spin-polarised): 5 to 7 s each on 4 vCPUs (AMD EPYC), summing to 38 s.", "PBEsol+U search for the lowest filling of the orbitals (10 atoms, 3×3×3 k-mesh, spin-polarised, light settings): 16 s on 4 vCPUs (AMD EPYC).", "Together these used 1.7 vCPU-hours."]}}